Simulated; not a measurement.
{"formula": "La3Mg7Pt4", "space_group": "C2/m", "property": "plasma frequency and Fermi velocity", "method": {"name": "r²SCAN", "program": "The DFT code and BoltzTraP2 26.3.1", "known_error": "In our tests on 28 metals, its plasma frequencies missed the measured ones by 13% in the median and were mostly too high, most of all in the magnets Fe and FeSn, at 1.7 and 2.6 times the measured."}, "notes": ["BoltzTraP2 interpolated the bands from 3989 irreducible k-points. The sums over the Fermi surface are at 300 K, without spin–orbit coupling. The plasma frequency is Drude's, unscreened. All electrons are taken to have one mean free path λ, which isn't calculated. Correlations that make electrons heavier are left out."], "structure": {"cell": {"a": 16.433, "b": 4.325, "c": 10.573, "beta": 123.87}, "sites": [["La", "2a", 0, 0, 0], ["La", "4i", 0.3018, 0, 0.2847], ["Mg", "2c", 0, 0, 0.5], ["Mg", "4i", 0.1687, 0, 0.4303], ["Mg", "4i", 0.321, 0, 0.9893], ["Mg", "4i", 0.4869, 0, 0.704], ["Pt", "4i", 0.1103, 0, 0.8205], ["Pt", "4i", 0.3371, 0, 0.7386]], "relaxed_in": "r²SCAN", "starting_structure": "a calculated one from the Alexandria database"}, "values": {"plasma_frequency_eV": 3.29, "rms_fermi_velocity_1e5_m_per_s": 3.87, "resistivity_times_mean_free_path_1e-16_ohm_m2": 19.1, "lowest_plasma_frequency_eV": 2.33, "highest_plasma_frequency_eV": 4.22, "resistivity_times_mean_free_path_along_best_axis_1e-16_ohm_m2": 12.3, "resistivity_times_mean_free_path_along_worst_axis_1e-16_ohm_m2": 33.7}, "ground_state": {"method": "r²SCAN", "program": "dft", "energy_above_hull_meV_per_atom": 36, "magnetic_order": "none"}, "notes_on_the_results": {"notes": ["The plasma frequency is 4.22 eV along b, 3.05 at 18° from [101] and 2.33 at 11° from [10−1], with a root mean square of 3.29. On their own k-mesh, these sums have 0.62 states per eV and atom at the Fermi level.", "The resistivity times λ is 12.3 × 10⁻¹⁶ Ω m² along b, 21.5 at 15° from [101] and 33.7 at 14° from [10−1], with a harmonic mean of 19.1."]}, "run_times": {"this_property": ["r²SCAN single point with band energies, 13 runs (14 atoms, 160 k-points): from 20 s (bands at 85 k-points) to 63 s (bands at 997 k-points) on 16 vCPUs (AMD EPYC), summing to 8.9 min.", "BoltzTraP2, band interpolation and Boltzmann transport, 4 runs (14 atoms, 9 bands): from 3 s (85 irreducible k-points) to 9 s (1,440 irreducible k-points) on 4 vCPUs (AMD EPYC), summing to 20 s.", "BoltzTraP2, band interpolation and Boltzmann transport (14 atoms, 9 bands, 3,989 irreducible k-points): 48 s on 32 vCPUs (AMD EPYC).", "Together these used 2.8 vCPU-hours."]}}